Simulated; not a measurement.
{"formula": "BaOsO5", "space_group": "Imm2", "property": "Mössbauer parameters", "of": {"nucleus": "189Os"}, "method": {"name": "r²SCAN", "program": "dft", "known_error": "These runs use's own PAW data, which differ from the ground state's."}, "notes": ["The parameters are for atoms at rest. Velocities are for the γ ray of 36.2 keV. The coupling is eQVzz, for the ground level's tabulated quadrupole moment Q of +860 mb (Stone, IAEA, INDC(NDS)-0833, 2021).", "The isomer shift is against a source of ¹⁸⁹Ir, from the density at the nucleus by a straight line that is fitted to the measured shifts of 5 sites. So few sites, none of them in an alloy, make the known error itself unsure, and three of them are complex ions, which we calculated in salts of our own choice. We haven't compared this nucleus's calculated couplings with measured ones.", "Spin–orbit coupling is left out, which can move the gradients at and beside Os. In our tests it moved some heavy elements' by next to nothing, and Bi's in Bi₂Se₃ by over half.", "The remaining notes are on the crystal's structure and ground state.", "The gap in r²SCAN is typically 20 to 30% too narrow, by our tests."], "values": {"sites": {"Os": {"isomer_shift_mm_per_s": -3.13, "quadrupole_coupling_mm_per_s": 39.78, "Vzz_1e21_V_per_m2": 55.9, "asymmetry": 0.05, "Vzz_axis": "along c (towards a neighbouring O)"}}}, "structure": {"cell": {"a": 6.467, "b": 8.643, "c": 4.605}, "sites": [["Ba", "2a", 0, 0, 0], ["Os", "2b", 0, 0.5, 0.0698], ["O", "2b", 0, 0.5, 0.4451], ["O", "4c", 0.2254, 0, 0.4954], ["O", "4d", 0, 0.3034, 0.9586]], "relaxed_in": "r²SCAN", "starting_structure": "a calculated one from the Alexandria database"}, "ground_state": {"method": "r²SCAN", "program": "dft", "energy_above_hull_meV_per_atom": 50, "magnetic_order": "none"}, "notes_on_the_results": {"notes": ["By Löwdin's projections in the DFT code, Os's d orbitals hold 5.38 electrons, and dxy + dx²−y² − (dxz + dyz)/2 − dz² is −0.03, with z along the axis of Vzz. These counts move charge from anions to cations, so they compare only between sites with like neighbours, and to about 0.03 electron. A positive imbalance makes Vzz more positive, but uneven p orbitals, which aren't counted, often outweigh it.", "The remaining notes are on the crystal's structure and ground state.", "The crystal lies 50 meV per atom above another structure of this formula, one from our own calculations in space group R32."]}, "run_times": {"this_property": ["r²SCAN single point with electric field gradients (7 atoms, 288 k-points): 21 s on 4 vCPUs (Intel Xeon).", "r²SCAN single point (7 atoms, 288 k-points): 16 s on 4 vCPUs (Intel Xeon).", "Together these used 2.5 vCPU-minutes."]}}